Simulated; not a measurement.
{"series": "The ions of Mo(NtBu)Brₙ, in the gas", "what_changes": "the number of Br ligands, n", "about": "These values are gathered from the members' own records, and the series may have further members that aren't given here. A pair of members is compared in the methods that have both. The methods disagree on it if two put it in opposite orders, each by more than any stated margin, and it's otherwise too close to tell if one is within that margin. Signs are counted likewise. A percentage is null where the mean size is within the margin. Agreement between methods doesn't show that they're right.", "quantities": [{"quantity": "the vertical ionisation energy, in eV", "methods_and_checks": ["Single points in PySCF, in a triple-zeta basis with diffuse functions (quadruple zeta for CCSD(T)), on ωB97X-D3(BJ) structures, with a shared spin–orbit shift and, unless the value is vertical, zero-point energy. A member may never have been made. The check that follows covers only the members that are marked as within it. On 24 measured vertical ionisation energies of transition metals' compounds (d⁰ and d¹⁰ halides and oxides, metallocenes and two carbonyls), ωB97M-V is off by a mean of 0.22 eV (2.3%), which passes the limit of 5% that was set beforehand, as do its trends."], "members": [{"member": "Mo(NtBu)", "note": "The methods disagree on the spin of Mo(NtBu): the quintet is lower in PBE0-D3(BJ) and r²SCAN-D4, by up to 0.35 eV. The relaxed Mo(NtBu) is taken as the triplet in every method. In the reference determinant of B2GP-PLYP-D3(BJ), Mo(NtBu)⁺ at the neutral's structure is a mixture of spins (⟨S²⟩ is 4.17, against 3.75 for a pure quartet), which makes B2GP-PLYP-D3(BJ) less sure. Its own record has more doubts.", "ωB97M-V": 6.01, "PBE0-D3(BJ)": 5.67, "r²SCAN-D4": 5.54, "B2GP-PLYP-D3(BJ)": 6.03, "CCSD(T)": 6.06}, {"member": "Mo(NtBu)Br", "note": "In the reference determinant of CCSD(T), Mo(NtBu)Br⁺ at the neutral's structure is a mixture of spins (⟨S²⟩ is 2.17, against 2.00 for a pure triplet), which makes CCSD(T) and B2GP-PLYP-D3(BJ) less sure.", "ωB97M-V": 7.74, "PBE0-D3(BJ)": 7.76, "r²SCAN-D4": 7.83, "B2GP-PLYP-D3(BJ)": 7.9, "CCSD(T)": 7.87}, {"member": "Mo(NtBu)Br2", "note": "In the reference determinant of B2GP-PLYP-D3(BJ), Mo(NtBu)Br2⁺ at the neutral's structure is a mixture of spins (⟨S²⟩ is 0.97, against 0.75 for a pure doublet), which makes B2GP-PLYP-D3(BJ) less sure.", "ωB97M-V": 8.18, "PBE0-D3(BJ)": 7.97, "r²SCAN-D4": 7.71, "B2GP-PLYP-D3(BJ)": 7.88}], "agreement": {"margin": 0.05, "all methods": {"on_each_member's_sign": {"agree": 3, "disagree": 0}, "on_each_pair's_order": {"agree": 2, "disagree": 1}}, "PBE0-D3(BJ) against ωB97M-V": {"on_each_member's_sign": {"agree": 3, "disagree": 0}, "on_each_pair's_order": {"agree": 3, "disagree": 0}, "mean_difference": -0.177, "mean_absolute_difference_as_percent_of_the_mean_size": 2.6, "mean_absolute_difference_in_changes_between_members_as_percent_of_their_mean_size": 16.6}, "r²SCAN-D4 against ωB97M-V": {"on_each_member's_sign": {"agree": 3, "disagree": 0}, "on_each_pair's_order": {"agree": 2, "disagree": 1}, "mean_difference": -0.283, "mean_absolute_difference_as_percent_of_the_mean_size": 4.7, "mean_absolute_difference_in_changes_between_members_as_percent_of_their_mean_size": 25.8}, "B2GP-PLYP-D3(BJ) against ωB97M-V": {"on_each_member's_sign": {"agree": 3, "disagree": 0}, "on_each_pair's_order": {"agree": 2, "disagree": 0, "too_close_to_tell": 1}, "mean_difference": -0.04, "mean_absolute_difference_as_percent_of_the_mean_size": 2.2, "mean_absolute_difference_in_changes_between_members_as_percent_of_their_mean_size": 21.2}, "CCSD(T) against ωB97M-V": {"on_each_member's_sign": {"agree": 2, "disagree": 0}, "on_each_pair's_order": {"agree": 1, "disagree": 0}, "mean_difference": 0.09, "mean_absolute_difference_as_percent_of_the_mean_size": 1.3, "mean_absolute_difference_in_changes_between_members_as_percent_of_their_mean_size": 4.6}}}, {"quantity": "the adiabatic ionisation energy, in eV", "methods_and_checks": ["Single points in PySCF, in a triple-zeta basis with diffuse functions (quadruple zeta for CCSD(T)), on ωB97X-D3(BJ) structures, with a shared spin–orbit shift and, unless the value is vertical, zero-point energy. A member may never have been made. Each ion has the lowest form that any start reached. Other isomers weren't searched for, and may lie lower. The check that follows covers only the members that are marked as within it. On 23 measured adiabatic ionisation energies of transition metals' compounds (small oxides, carbonyls, Cp compounds and three monofluorides), ωB97M-V is off by a mean of 0.22 eV (2.9%), which passes the limit of 5% that was set beforehand, as do its trends."], "members": [{"member": "Mo(NtBu)", "note": "The methods disagree on the spin of Mo(NtBu): the quintet is lower in PBE0-D3(BJ) and r²SCAN-D4, by up to 0.35 eV. The relaxed Mo(NtBu) is taken as the triplet in every method. In the reference determinant of CCSD(T), Mo(NtBu) is a mixture of spins (⟨S²⟩ is 2.23, against 2.00 for a pure triplet), which makes CCSD(T) and B2GP-PLYP-D3(BJ) less sure. Its own record has more doubts.", "ωB97M-V": 5.99, "PBE0-D3(BJ)": 5.66, "r²SCAN-D4": 5.52, "B2GP-PLYP-D3(BJ)": 6.0, "CCSD(T)": 6.04}, {"member": "Mo(NtBu)Br", "note": "In the reference determinant of B2GP-PLYP-D3(BJ), Mo(NtBu)Br⁺ is a mixture of spins (⟨S²⟩ is 2.29, against 2.00 for a pure triplet), which makes B2GP-PLYP-D3(BJ) less sure.", "ωB97M-V": 7.26, "PBE0-D3(BJ)": 7.23, "r²SCAN-D4": 7.21, "B2GP-PLYP-D3(BJ)": 7.22, "CCSD(T)": 7.32}, {"member": "Mo(NtBu)Br2", "ωB97M-V": 7.9, "PBE0-D3(BJ)": 7.72, "r²SCAN-D4": 7.52, "B2GP-PLYP-D3(BJ)": 7.54}], "agreement": {"margin": 0.05, "all methods": {"on_each_member's_sign": {"agree": 3, "disagree": 0}, "on_each_pair's_order": {"agree": 3, "disagree": 0}}, "PBE0-D3(BJ) against ωB97M-V": {"on_each_member's_sign": {"agree": 3, "disagree": 0}, "on_each_pair's_order": {"agree": 3, "disagree": 0}, "mean_difference": -0.18, "mean_absolute_difference_as_percent_of_the_mean_size": 2.6, "mean_absolute_difference_in_changes_between_members_as_percent_of_their_mean_size": 15.7}, "r²SCAN-D4 against ωB97M-V": {"on_each_member's_sign": {"agree": 3, "disagree": 0}, "on_each_pair's_order": {"agree": 3, "disagree": 0}, "mean_difference": -0.3, "mean_absolute_difference_as_percent_of_the_mean_size": 4.3, "mean_absolute_difference_in_changes_between_members_as_percent_of_their_mean_size": 22.0}, "B2GP-PLYP-D3(BJ) against ωB97M-V": {"on_each_member's_sign": {"agree": 3, "disagree": 0}, "on_each_pair's_order": {"agree": 3, "disagree": 0}, "mean_difference": -0.13, "mean_absolute_difference_as_percent_of_the_mean_size": 1.9, "mean_absolute_difference_in_changes_between_members_as_percent_of_their_mean_size": 19.4}, "CCSD(T) against ωB97M-V": {"on_each_member's_sign": {"agree": 2, "disagree": 0}, "on_each_pair's_order": {"agree": 1, "disagree": 0}, "mean_difference": 0.055, "mean_absolute_difference_as_percent_of_the_mean_size": 0.8, "mean_absolute_difference_in_changes_between_members_as_percent_of_their_mean_size": 0.8}}}, {"quantity": "the adiabatic electron affinity, in eV", "methods_and_checks": ["Single points in PySCF, in a triple-zeta basis with diffuse functions (quadruple zeta for CCSD(T)), on ωB97X-D3(BJ) structures, with a shared spin–orbit shift and, unless the value is vertical, zero-point energy. A member may never have been made. Each ion has the lowest form that any start reached. Other isomers weren't searched for, and may lie lower. The check that follows covers only the members that are marked as within it. On 36 measured adiabatic electron affinities of transition metals' compounds (mostly oxides and carbonyls, with only two halides), ωB97M-V is off by a mean of 0.20 eV (9.8%), which passes the limit of 12% that was set beforehand, as do its trends."], "members": [{"member": "Mo(NtBu)", "note": "The methods disagree on the spin of Mo(NtBu): the quintet is lower in PBE0-D3(BJ) and r²SCAN-D4, by up to 0.35 eV. The relaxed Mo(NtBu) is taken as the triplet in every method. In PBE0-D3(BJ) and r²SCAN-D4 the adiabatic affinity is above the vertical detachment energy, by up to 0.34 eV in electronic energy, which a method's own lowest structures and states couldn't give. These are single points on ωB97X-D3(BJ)'s, so at least one of the two values is poor there. Its own record has more doubts.", "ωB97M-V": 0.8, "PBE0-D3(BJ)": 0.86, "r²SCAN-D4": 1.02, "B2GP-PLYP-D3(BJ)": 0.62, "CCSD(T)": 0.77}, {"member": "Mo(NtBu)Br", "note": "In the reference determinant of B2GP-PLYP-D3(BJ), Mo(NtBu)Br⁻ is a mixture of spins (⟨S²⟩ is 2.18, against 2.00 for a pure triplet), which makes B2GP-PLYP-D3(BJ) less sure.", "ωB97M-V": 1.42, "PBE0-D3(BJ)": 1.05, "r²SCAN-D4": 0.93, "B2GP-PLYP-D3(BJ)": 1.37, "CCSD(T)": 1.38}, {"member": "Mo(NtBu)Br2", "note": "The methods disagree on the spin of Mo(NtBu)Br2⁻: the doublet is lower in B2GP-PLYP-D3(BJ), by up to 0.13 eV. The relaxed Mo(NtBu)Br2⁻ is taken as the quartet in every method.", "ωB97M-V": 1.7, "PBE0-D3(BJ)": 1.58, "r²SCAN-D4": 1.54, "B2GP-PLYP-D3(BJ)": 1.49}], "agreement": {"margin": 0.05, "all methods": {"on_each_member's_sign": {"agree": 3, "disagree": 0}, "on_each_pair's_order": {"agree": 2, "disagree": 1}}, "PBE0-D3(BJ) against ωB97M-V": {"on_each_member's_sign": {"agree": 3, "disagree": 0}, "on_each_pair's_order": {"agree": 3, "disagree": 0}, "mean_difference": -0.143, "mean_absolute_difference_as_percent_of_the_mean_size": 14.0, "mean_absolute_difference_in_changes_between_members_as_percent_of_their_mean_size": 47.8}, "r²SCAN-D4 against ωB97M-V": {"on_each_member's_sign": {"agree": 3, "disagree": 0}, "on_each_pair's_order": {"agree": 2, "disagree": 1}, "mean_difference": -0.143, "mean_absolute_difference_as_percent_of_the_mean_size": 22.2, "mean_absolute_difference_in_changes_between_members_as_percent_of_their_mean_size": 78.9}, "B2GP-PLYP-D3(BJ) against ωB97M-V": {"on_each_member's_sign": {"agree": 3, "disagree": 0}, "on_each_pair's_order": {"agree": 3, "disagree": 0}, "mean_difference": -0.147, "mean_absolute_difference_as_percent_of_the_mean_size": 11.2, "mean_absolute_difference_in_changes_between_members_as_percent_of_their_mean_size": 17.8}, "CCSD(T) against ωB97M-V": {"on_each_member's_sign": {"agree": 2, "disagree": 0}, "on_each_pair's_order": {"agree": 1, "disagree": 0}, "mean_difference": -0.035, "mean_absolute_difference_as_percent_of_the_mean_size": 3.2, "mean_absolute_difference_in_changes_between_members_as_percent_of_their_mean_size": 1.6}}}, {"quantity": "the peak of the total cross section for ionisation by electrons, in Å²", "methods_and_checks": ["The binary-encounter-Bethe (BEB) model, on PySCF's Hartree–Fock orbitals with its threshold moved to DFT's ionisation energy, or on G₀W₀'s levels from ωB97X-D3(BJ). Both have core potentials beyond Ne. On 1 measured peak cross section of a transition metal's compound, BEB on Hartree–Fock's levels is off by 0.30 Å² (2.0%), but that is too few to judge."], "members": [{"member": "Mo(NtBu)", "note": "The methods disagree on the spin of Mo(NtBu): the quintet is lower in PBE0-D3(BJ) and r²SCAN-D4, by up to 0.35 eV. The relaxed Mo(NtBu) is taken as the triplet in every method. In the reference determinant of CCSD(T), Mo(NtBu) is a mixture of spins (⟨S²⟩ is 2.23, against 2.00 for a pure triplet), which makes CCSD(T) and B2GP-PLYP-D3(BJ) less sure.", "BEB on Hartree–Fock's levels": 17.2, "BEB on G₀W₀'s levels": 21.1}, {"member": "Mo(NtBu)Br", "BEB on Hartree–Fock's levels": 20.6, "BEB on G₀W₀'s levels": 23.8}, {"member": "Mo(NtBu)Br2", "BEB on Hartree–Fock's levels": 23.6, "BEB on G₀W₀'s levels": 27.3}], "agreement": {"BEB on G₀W₀'s levels against BEB on Hartree–Fock's levels": {"on_each_member's_sign": {"agree": 3, "disagree": 0}, "on_each_pair's_order": {"agree": 3, "disagree": 0}, "mean_difference": 3.6, "mean_absolute_difference_as_percent_of_the_mean_size": 17.6, "mean_absolute_difference_in_changes_between_members_as_percent_of_their_mean_size": 10.9}}}, {"quantity": "the mean static electronic polarisability, in Å³", "methods_and_checks": ["ωB97M-V without its VV10 term, in PySCF, with all electrons in x2c-TZVPPall and diffuse functions. The polarisability is the electronic part alone, from the dipole in small static fields. The check that follows covers only the members that are marked as within it. On 16 measured polarisabilities (of hydrides, halides, three metallocenes and OsO4), ωB97M-V is off by a mean of 0.31 Å³ (3.6%), which passes the limit of 6% that was set beforehand, as do its trends."], "members": [{"member": "Mo(NtBu)", "note": "The methods disagree on the spin of Mo(NtBu): the quintet is lower in PBE0-D3(BJ) and r²SCAN-D4, by up to 0.35 eV. The relaxed Mo(NtBu) is taken as the triplet in every method. In the reference determinant of CCSD(T), Mo(NtBu) is a mixture of spins (⟨S²⟩ is 2.23, against 2.00 for a pure triplet), which makes CCSD(T) and B2GP-PLYP-D3(BJ) less sure.", "ωB97M-V": 24.5}, {"member": "Mo(NtBu)Br", "ωB97M-V": 19.6}, {"member": "Mo(NtBu)Br2", "ωB97M-V": 22.0}]}]}